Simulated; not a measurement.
{"formula": "Y3SbTe2", "space_group": "Immm", "property": "optical response and colour of a metal", "method": {"name": "r²SCAN+rVV10", "program": "dft", "known_error": "In our tests on 21 metals, its reflectance near 633 nm missed the measured one by 4 percentage points in the median, but by 19 to 28 in copper, TiN and AuAl₂, and in an earlier test by 38 in VN."}, "notes": ["The spectrum is that of independent particles, without local fields or spin–orbit coupling. The free electrons' damping isn't calculated, but taken as 0.1 eV. The transitions between bands are smeared by 0.1 eV, and their lifetimes, which would smooth peaks and dips, are left out.", "A reflectance is a flat surface's at normal incidence, and the colour is that of its mirror reflection in daylight. They and ε are means over polarisations. The film is free-standing and has that mean ε, and the sunlight is AM1.5G. The sphere is far smaller than the wavelength, and a value for a range is a mean over photon energy. The dip is the lowest clear local minimum from 390 to 750 nm, and its place is only rough.", "The lowest plasmon is taken as the first energy at which ε₁ rises through zero with an ε₂ under 2, or under 5 if that zero is sharp. The strongest peak of energy loss can lie far higher."], "values": {"unscreened_plasma_energy_of_free_electrons_eV": 4.76, "least_unscreened_plasma_energy_over_polarisations_eV": 4.4, "polarisation_of_plasmon_and_onset": "along b", "lowest_plasmon_eV": 1.6, "interband_onset_eV": null, "width_of_clear_window_above_plasmon_eV": 0.0, "reflectance_percent": {"450 nm": 27, "550 nm": 22, "633 nm": 18, "650 nm": 18}, "permittivity_at_633_nm": {"ε1": 3.7, "ε2": 3.4}, "dip_in_reflectance": {"wavelength_nm": 730, "reflectance_percent": 13}, "interband_ε2": {"0.5 eV": 10, "0.75 eV": 4.4, "1 eV": 1.8, "1.25 eV": 1.3, "1.5 eV": 1.3, "2 eV": 3.2, "3 eV": 6.3, "5 eV": 9.6}, "colour_CIELAB": {"L*": 54, "a*": -3, "b*": -8, "C*": 9}, "sunlight_absorbed_by_an_opaque_piece_percent": 54, "daylight_through_a_10_nm_film_percent": 64, "width_of_hyperbolic_range_eV": 0.0, "absorption_of_a_small_sphere_in_water_um2_per_um3": {"400 to 700 nm": 12, "700 to 1350 nm": 23}, "mean_interband_ε2_from_800_to_2500_nm": 3.4}, "structure": {"cell": {"a": 4.353, "b": 6.149, "c": 13.082}, "sites": [["Y", "2a", 0, 0, 0], ["Y", "4i", 0, 0, 0.3407], ["Sb", "2d", 0.5, 0, 0.5], ["Te", "4j", 0.5, 0, 0.1691]], "relaxed_in": "r²SCAN+rVV10", "starting_structure": "a calculated one from the Alexandria database"}, "ground_state": {"method": "r²SCAN+rVV10", "program": "dft", "energy_above_hull_meV_per_atom": 5, "magnetic_order": "none"}, "notes_on_the_results": {"notes": ["The free electrons' plasma energy is 4.76 eV (4.8 along a, 5.1 along b and 4.4 along c). The plasmon is given for light polarised along b, where the crystal conducts best. With the transitions between bands, the lowest plasmon lies at 1.60 eV, where that polarisation's ε₁ rises through zero and ε₂, with the free electrons' part, is 2.0. By axis, the lowest plasmons are: 1.58 eV along a, 1.60 eV along b and 1.60 eV along c.", "Up to 8 eV, the mean ε₂ of the transitions between bands has a local peak of 9.7 at 5.0 eV. For light polarised along b, the ε₂ of the transitions between bands is already over 1 at 0.3 eV, the lowest energy that is looked at, so no onset is given. But it falls under 1 higher up. Counting only energies below 5 eV, it stays there longest from 0.60 eV, and that stretch ends at 1.49 eV. It is over 1 at the plasmon, so no clear window, in which it would stay under 1, opens there.", "Between 0.5 and 5 eV, a small sphere of it in water absorbs with its most prominent peak at 1.42 eV, where its cross-section for each volume is 73 μm² per μm³ and ε is −3.4 + 1.8i for the polarisation that absorbs most. The sphere's plasmon needs ε₁ near −3.5 and a small ε₂.", "From 5.85 eV to 6.13 eV, ε₁ is negative for one polarisation and positive for another, and that is the widest of several such stretches. But to count as hyperbolic it has to be larger in size than ε₂ in both, and no such range is 0.05 eV wide. Within that stretch it comes nearest at 5.98 eV, where ε is −0.31 + 8.3i along a, −0.42 + 8.5i along b and 0.34 + 7.5i along c."]}, "run_times": {"this_property": ["r²SCAN+rVV10 single point with independent-particle optics (6 atoms, 360 k-points, 180-point k-mesh for the optics, 105 bands, k·p interpolation between the k-points): 79 s on 4 vCPUs (AMD EPYC)."]}}